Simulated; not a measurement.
{"formula": "CaTiBi3", "space_group": "Pbcm", "property": "magnetic ground state among collinear orders", "method": {"name": "r²SCAN+rVV10", "program": "dft", "known_error": "On metals with no moment on V to Ni or in an f shell in our tests, it told rightly whether a magnet has a net moment or is an antiferromagnet in 4 of 7, gave moments to 7 of 18 that have no magnetic order, and made weak magnets' moments several times too large. Its competing phases and elements may have used any of our builds. Put on one zero, their energies agreed within 0.13 meV per atom in nine of ten, but about one magnetic run in fifty ended in another state."}, "notes": ["The moments are spins alone, and a site's is that within a sphere whose radius is about 0.4 of its atom's shortest bond.", "The values with spin–orbit coupling rest on a further run, with no atom moved and the spins started along c. All the others leave it out."], "caution": "Some of these results are doubtful; see the notes after them.", "structure": {"cell": {"a": 13.657, "b": 6.459, "c": 6.369}, "sites": [["Ca", "4d", 0.1883, 0.0173, 0.25], ["Ti", "4c", 0.5936, 0.25, 0], ["Bi", "4c", 0.9944, 0.25, 0], ["Bi", "4d", 0.2747, 0.5099, 0.25], ["Bi", "4d", 0.4297, 0.1145, 0.25]], "relaxed_in": "r²SCAN+rVV10", "starting_structure": "a calculated one from the Alexandria database"}, "values": {"magnetic_order": "antiferromagnetic", "kind_of_order_is_decided_in_this_method": true, "net_moment_μB_per_formula_unit": 0.0, "site_moments_μB": {"Ti": [0.42, -0.42]}, "with_spin_orbit": {"sizes_of_spin_moments_μB": {"Ti": 0.42}}, "without_it_on_the_same_k_points": {"sizes_of_spin_moments_μB": {"Ti": 0.45}}, "list_of_orders": [{"order": "the ground state's order (spins opposed in all of the Ti–Ti pairs at 4.09 Å and all at 11.58 Å)", "energy_meV_per_magnetic_atom": -5.6}, {"order": "spins opposed in all of the Ti–Ti pairs at 4.09 Å and none at 11.58 Å", "energy_meV_per_magnetic_atom": -5.2}, {"order": "no moments", "energy_meV_per_magnetic_atom": 0}]}, "ground_state": {"method": "r²SCAN+rVV10", "program": "dft", "energy_above_hull_meV_per_atom": 40}, "notes_on_the_results": {"notes": ["By their coarse meshes of k-points, the list's energies can be several meV off.", "Spins are parallel out to 3.18 Å, and opposed in all of the Ti–Ti pairs at 4.12 Å and in all at 5.21 Å. The spins form alternating (010) layers, 3.2 Å apart. Only some starts reach its moments, and DFT often gives such a metal moments that the real one lacks, so this one's may not be real.", "This is the lowest state found from 18 collinear starts. The list's distances and energies, per Ti, are from rougher runs with fewer k-points, on the structure relaxed from parallel spins. With the two compared states relaxed and with the full k-points, this state lies 7.9 meV per Ti below the state without moments.", "Spin–orbit coupling takes the ground state's density of states at the Fermi level from 0.46 to 0.58 per eV per atom."]}}